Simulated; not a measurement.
{"formula": "AcCuSbH", "space_group": "P3m1", "property": "Bader charges", "method": {"name": "r²SCAN, with Bader's analysis of the density", "program": "our DFT code", "known_error": "In our tests on over 100 crystals, our DFT code's and VASP's mean charges of an element differed by 0.01 e in the median, and by about 0.3 e at most, in perchlorates, where our DFT code's match a calculation with all the electrons."}, "notes": ["A Bader charge is not an oxidation state: in a salt it's usually smaller, and in an alloy it also counts how the atoms share the space.", "Our own script averages the atoms' charges, and gives any maximum of the density on a bond between two like atoms of a non-metal or metalloid to those atoms.", "The values leave out spin–orbit coupling.", "The remaining notes are on the crystal's structure and ground state.", "With spin–orbit coupling a gap in r²SCAN is usually too narrow, so it needn't be nearer the real one than the gap without."], "caution": "The crystal's structure or ground state is in some doubt; see the notes after the results.", "values": {"mean_charges_e": {"Ac": 1.82, "Cu": -0.12, "Sb": -1.13, "H": -0.57}, "mean_basin_volumes_Å3": {"Ac": 25.2, "Cu": 15.8, "Sb": 33.6, "H": 7.7}}, "structure": {"cell": {"a": 4.474, "c": 4.742}, "sites": [["Ac", "1a", 0, 0, 0], ["Cu", "1b", "1/3", "2/3", 0.4158], ["Sb", "1c", "2/3", "1/3", 0.5229], ["H", "1b", "1/3", "2/3", 0.0643]], "relaxed_in": "r²SCAN", "starting_structure": "a calculated one from the Alexandria database"}, "ground_state": {"method": "r²SCAN", "program": "our DFT code", "energy_above_hull_meV_per_atom": 0, "magnetic_order": "none"}, "notes_on_the_results": {"notes": ["The remaining notes are on the crystal's structure and ground state.", "Without spin–orbit coupling, a narrow gap in r²SCAN of a compound of Sb, Te, Hg or Tl can be too wide as well as too narrow."]}, "run_times": {"this_property": ["Our DFT code, r²SCAN single point with Bader charges (4 atoms, 486 k-points): 27 s on 4 vCPUs (Intel Xeon)."]}}